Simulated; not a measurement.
{"formula": "ScZr4Pd5", "space_group": "P4/mmm", "property": "magnetic ground state among collinear orders", "method": {"name": "r²SCAN", "program": "dft", "known_error": "On metals with no moment on V to Ni or in an f shell in our tests, it told rightly whether a magnet has a net moment or is an antiferromagnet in 4 of 7, gave moments to 7 of 18 that have no magnetic order, and made weak magnets' moments several times too large. Its competing phases and elements may have used any of our builds. Put on one zero, their energies agreed within 0.13 meV per atom in nine of ten, but about one magnetic run in fifty ended in another state."}, "notes": ["The moments are spins alone, and a site's is that within a sphere whose radius is about 0.4 of its atom's shortest bond.", "A label such as Zr1 counts that element's sites, in the structure's order."], "caution": "Some of these results are doubtful; see the notes after them.", "structure": {"cell": {"a": 3.253, "c": 17.407}, "sites": [["Sc", "1a", 0, 0, 0], ["Zr", "2g", 0, 0, 0.1972], ["Zr", "2g", 0, 0, 0.3992], ["Pd", "1d", 0.5, 0.5, 0.5], ["Pd", "2h", 0.5, 0.5, 0.0946], ["Pd", "2h", 0.5, 0.5, 0.2998]], "relaxed_in": "r²SCAN", "starting_structure": "a calculated one from the Alexandria database"}, "values": {"magnetic_order": "antiferromagnetic", "kind_of_order_is_decided_in_this_method": false, "net_moment_μB_per_formula_unit": 0.0, "site_moments_μB": {"Zr1": [0.25, -0.25], "Zr2": [0.17, -0.17]}, "list_of_orders": [{"order": "spins opposed in all of the Zr1–Zr1 pairs at 6.84 Å (0.3 μB on only half of the Zr)", "energy_meV_per_magnetic_atom": -1.6}, {"order": "spins opposed in all of the Zr2–Zr2 pairs at 3.48 Å and none of the Zr1–Zr1 pairs at 6.84 Å (0.2 μB on only half of the Zr)", "energy_meV_per_magnetic_atom": -0.5}, {"order": "parallel spins (0.2 μB on only half of the Zr)", "energy_meV_per_magnetic_atom": 0}]}, "ground_state": {"method": "r²SCAN", "program": "dft", "energy_above_hull_meV_per_atom": 83}, "notes_on_the_results": {"notes": ["By their coarse meshes of k-points, the list's energies can be several meV off.", "The magnetic order is undecided, since the lowest states are too close to rank with confidence. One of them has a net moment of 0.5 μB per formula unit, and the values are for another. Spins are parallel out to 3.25 Å, and opposed in all of the Zr2–Zr2 pairs at 3.51 Å and in all of the Zr1–Zr2 pairs at 3.52 Å. The spins form alternating (001) layers, 3.5 to 6.9 Å apart. DFT often gives a metal weak moments that the real one lacks, so this one's may not be real.", "This is the lowest state found from 14 collinear starts. The list's distances and energies, per Zr, are from rougher runs with fewer k-points, on the structure relaxed from parallel spins. The order that ends lowest has all of Zr2–Zr2 at 3.48 Å and all of Zr1–Zr1 at 6.84 Å opposed. With the two compared states relaxed and with the full k-points, this state lies 1.5 meV per Zr below parallel spins. The list leaves out further states, from +0.1 up."]}}